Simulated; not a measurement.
{"formula": "Sr6PtAg2", "space_group": "P2_1/c", "property": "electric field gradients and quadrupole couplings", "method": {"name": "r²SCAN", "program": "dft", "known_error": "These runs use's own PAW data, which differ from the ground state's."}, "notes": ["The gradients are for atoms at rest. Vzz is the tensor's principal value of largest size. A coupling is the size of eQVzz/h, for the isotope's tabulated quadrupole moment Q (Stone, IAEA, INDC(NDS)-0833, 2021). A site's number counts its element's sites in the structure's order.", "Spin–orbit coupling is left out, which can move the gradients at and beside Pt. In our tests it moved some heavy elements' by next to nothing, and Bi's in Bi₂Se₃ by over half.", "We haven't compared a gradient at Pt with measurement, so the known error doesn't cover it."], "caution": "Some of these results are doubtful; see the notes after them.", "structure": {"cell": {"a": 7.507, "b": 8.434, "c": 13.438, "beta": 124.29}, "sites": [["Sr", "4e", 0.0965, 0.1875, 0.4348], ["Sr", "4e", 0.2619, 0.6718, 0.4349], ["Sr", "4e", 0.3905, 0.0401, 0.2468], ["Pt", "2a", 0, 0, 0], ["Ag", "4e", 0.1964, 0.1125, 0.747]], "relaxed_in": "r²SCAN", "starting_structure": "a calculated one from the Alexandria database"}, "values": {"sites": {"Sr1": {"Vzz_1e21_V_per_m2": -3.97, "asymmetry": 0.56, "isotope": "87Sr", "quadrupole_coupling_size_MHz": 29.2, "highest_NQR_line_MHz": 4.75}, "Sr2": {"Vzz_1e21_V_per_m2": -2.4, "asymmetry": 0.7, "isotope": "87Sr", "quadrupole_coupling_size_MHz": 17.7, "highest_NQR_line_MHz": 2.83}, "Sr3": {"Vzz_1e21_V_per_m2": 2.77, "asymmetry": 0.94, "isotope": "87Sr", "quadrupole_coupling_size_MHz": 20.4, "highest_NQR_line_MHz": 3.15}, "Pt": {"Vzz_1e21_V_per_m2": -3.43, "asymmetry": 0.8, "Vzz_axis": "towards a neighbouring Sr"}, "Ag": {"Vzz_1e21_V_per_m2": 3.17, "asymmetry": 0.81}}}, "ground_state": {"method": "r²SCAN", "program": "dft", "energy_above_hull_meV_per_atom": 22, "magnetic_order": "none"}, "notes_on_the_results": {"notes": ["At Pt, a coarser mesh of k-points changes the gradient by 6%.", "By Löwdin's projections in the DFT code, Pt's d orbitals hold 9.19 electrons, and dxy + dx²−y² − (dxz + dyz)/2 − dz² is 0.00, with z along the axis of Vzz. These counts move charge from anions to cations, so they compare only between sites with like neighbours, and to about 0.03 electron. A positive imbalance makes Vzz more positive, but uneven p orbitals, which aren't counted, often outweigh it.", "The gradient at Pt is what is left of large parts that cancel.", "At Sr1, Sr2, Sr3 and Ag, a coarser mesh of k-points may change the gradient by up to a quarter, or by 0.04 × 10²¹ V/m² where it is small.", "Where the asymmetry is near 1, Vzz's sign and axis say little."]}, "run_times": {"this_property": ["r²SCAN single point with electric field gradients (18 atoms, 294 k-points): 58 s on 16 vCPUs (Intel Xeon).", "r²SCAN single point with electric field gradients on a coarser k-mesh as a check (18 atoms, 140 k-points): 4.3 min on 4 vCPUs (Intel Xeon).", "r²SCAN single point (18 atoms, 140 k-points): 41 s on 16 vCPUs (AMD EPYC).", "Together these used 44 vCPU-minutes."]}}